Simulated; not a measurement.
{"formula": "Tl2Hg3Se4", "space_group": "C2/c", "property": "spin–orbit splittings at the band edges", "method": {"name": "r²SCAN with spin–orbit coupling", "program": "dft", "known_error": "In our tests on 11 semiconductors with no atom heavier than tellurium, r²SCAN's split-off energies were typically 5% under the measured ones (in Carrier and Wei, arXiv:cond-mat/0403409), while its gaps are usually too narrow, and its spin splittings have had only one test against measurement (Sakano et al., arXiv:1205.3005)."}, "notes": ["The bands, and so the gap, were made self-consistent with spin–orbit coupling, with no atom moved.", "The crystal has an inversion, which with time reversal keeps every level twofold, so no band's spins are split.", "Coordinates of k are in the reciprocal axes of the conventional cell.", "The remaining notes are on the crystal's structure and ground state.", "The gap in r²SCAN+rVV10 is typically 20 to 30% too narrow, by our tests."], "structure": {"cell": {"a": 12.01, "b": 6.972, "c": 13.282, "beta": 116.2}, "sites": [["Tl", "8f", 0.1661, 0.0861, 0.0472], ["Hg", "4e", 0, 0.1349, 0.25], ["Hg", "8f", 0.0572, 0.3802, 0.6528], ["Se", "8f", 0.0987, 0.3597, 0.4325], ["Se", "8f", 0.1839, 0.1026, 0.7624]], "relaxed_in": "r²SCAN+rVV10", "starting_structure": "a measured one from the Crystallography Open Database"}, "values": {"r²SCAN_gap_without_the_coupling_eV": 1.38, "r²SCAN_gap_with_the_coupling_eV": 1.36, "valence_top_at": "near k = (0.81, 0.35, −0.29)", "conduction_bottom_at": "Γ", "valence_spin_splitting_meV": 0, "valence_spin_splitting_coefficient_α_eV_Å": 0, "conduction_spin_splitting_meV": 0, "conduction_spin_splitting_coefficient_α_eV_Å": 0}, "measured": ["Measured: optical gap 1.57 eV (at an unstated temperature)."], "ground_state": {"method": "r²SCAN+rVV10", "program": "dft", "energy_above_hull_meV_per_atom": 0, "magnetic_order": "none"}, "notes_on_the_results": {"notes": ["Without the coupling, neither edge is a threefold level that lies clear of the other bands, so no split-off energy is given."]}, "run_times": {"this_property": ["r²SCAN single point (18 atoms, 24 k-points): 13 s on 4 vCPUs (AMD EPYC).", "r²SCAN single point (18 atoms, 81 k-points): 30 s on 16 vCPUs (Intel Xeon).", "r²SCAN single point with band energies, 2 runs (18 atoms, 24 k-points): 36 s (bands at 34 k-points) and 71 s (bands at 55 k-points) on 16 vCPUs (Intel Xeon).", "r²SCAN single point with band energies (18 atoms, 24 k-points, bands at 15 k-points): 28 s on 4 vCPUs (AMD EPYC).", "r²SCAN+SOC single point with band energies (18 atoms, 24 k-points, with a search for the band edges over many further k-points): 28 s on 16 vCPUs (AMD EPYC).", "Together these used 47 vCPU-minutes."]}}